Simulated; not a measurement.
{"formula": "Fr2NaRh3F12", "space_group": "R-3m", "property": "electric field gradients and quadrupole couplings", "method": {"name": "r²SCAN", "program": "dft", "known_error": "In our tests on 74 crystals, 83 quadrupole couplings of various elements lay typically 10% from the measured ones, and within 25% four times in five, though small ones can be far off."}, "notes": ["The gradients are for atoms at rest. Vzz is the tensor's principal value of largest size. A coupling is the size of eQVzz/h, for the isotope's tabulated quadrupole moment Q (Stone, IAEA, INDC(NDS)-0833, 2021). A site's number counts its element's sites in the structure's order.", "We haven't compared a gradient at Fr with measurement, so the known error doesn't cover it.", "The values leave out spin–orbit coupling.", "The remaining notes are on the crystal's structure and ground state.", "Nearly all the compounds of Fr from which the hull is built are copies of like elements' compounds, so a missing competing phase is likelier than usual.", "In our tests on compounds of Rh, Ir, Pd, Pt or Au with oxygen or a halogen, the gap in r²SCAN was typically 30 to 50% narrower than HSE06's, which may itself be too wide.", "With spin–orbit coupling a gap in r²SCAN is usually too narrow, so it needn't be nearer the real one than the gap without."], "values": {"sites": {"Fr": {"Vzz_1e21_V_per_m2": -2.01, "asymmetry": 0.0}, "Na": {"Vzz_1e21_V_per_m2": -0.005, "asymmetry": 0.0, "Vzz_axis": "along c", "isotope": "23Na", "quadrupole_coupling_size_MHz": 0.013, "highest_NQR_line_MHz": 0.007}, "Rh": {"Vzz_1e21_V_per_m2": -11.8, "asymmetry": 0.01}, "F1": {"Vzz_1e21_V_per_m2": 16.9, "asymmetry": 0.65}, "F2": {"Vzz_1e21_V_per_m2": 16.2, "asymmetry": 0.01}}}, "structure": {"cell": {"a": 7.369, "c": 19.191}, "sites": [["Fr", "6c", 0, 0, 0.373], ["Na", "3a", 0, 0, 0], ["Rh", "9d", 0.5, 0, 0.5], ["F", "18h", 0.1362, 0.8638, 0.1829], ["F", "18h", 0.1464, 0.8536, 0.9347]], "relaxed_in": "r²SCAN", "starting_structure": "a guess, made by putting other elements into another crystal's structure, with its cell estimated from like compounds, by learned potentials and a fit to DFT's volumes"}, "ground_state": {"method": "r²SCAN", "program": "dft", "energy_above_hull_meV_per_atom": 0, "magnetic_order": "none"}, "run_times": {"this_property": ["r²SCAN single point with electric field gradients (18 atoms, 5×5×5 k-mesh): 25 s on 4 vCPUs (Intel Xeon)."]}}